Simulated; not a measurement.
{"formula": "BaI2", "space_group": "Pnma", "property": "relaxed structure and ground state", "method": {"name": "HSEsol", "program": "dft", "in_general": "The crystal is relaxed with density functional theory in a plane-wave PAW code, using HSEsol, a hybrid of PBEsol with a quarter of exact exchange at short range, with spin. DFT starts from a learned potential's guess (PET-MAD or PET-OMat) where that lies near the starting structure, and from the starting structure too where the guess goes far. A few collinear magnetic orders are tried wherever a moment survives, and the relaxation keeps the starting symmetry unless such an order lowers it. All this is at 0 K, for perfectly ordered crystals, without zero-point energy, spin–orbit coupling, a Hubbard U or long-range dispersion forces. Here r²SCAN relaxes each crystal first and searches its magnetic orders. HSEsol then relaxes it again on a coarser k-mesh, and its energy is corrected to the usual mesh by the change that r²SCAN shows between the two. In HSE06, where we tested it, that leaves an error of about 2 meV per atom in an insulator, and up to 20 in a metal. Where both functionals give a crystal no moments and a gap of over 0.15 eV, and r²SCAN shows that the coarser mesh displaces its structure, that is corrected in the same way.", "caveats": ["Spin–orbit coupling, which is left out, may narrow this gap. In our tests on 207 iodides, pooled over methods from PBE and r²SCAN to hybrids and G₀W₀, it took 0.2 eV off the gap in the median, and up to 0.5.", "HSEsol keeps HSE06's screening length, which HSE06's authors chose partly by its agreement with 13 solids' measured band gaps, and this crystal may have been among them."]}, "structure": {"cell": {"a": 8.781, "b": 5.281, "c": 10.591}, "sites": [["Ba", "4c", 0.2451, 0.25, 0.1161], ["I", "4c", 0.024, 0.25, 0.833], ["I", "4c", 0.1426, 0.25, 0.4286]], "relaxed_in": "HSEsol", "starting_structure": "a measured one from the Crystallography Open Database", "before_relaxation": {"space_group": "Pnma", "cell": {"a": 8.922, "b": 5.304, "c": 10.695}, "sites": [["Ba", "4c", 0.2366, 0.25, 0.1215], ["I", "4c", 0.029, 0.25, 0.8387], ["I", "4c", 0.1393, 0.25, 0.4265]]}}, "values": {"volume_Å3_per_atom": 40.92, "density_g_per_cm3": 5.29, "formation_energy_eV_per_atom": -2.037, "band_gap_eV": 4.14, "least_direct_gap_eV": 4.15, "magnetic_order": "none"}, "measured": ["Measured at an unlisted temperature: a = 8.922 Å, b = 5.304 Å and c = 10.695 Å (Brackett et al., Journal of Physical Chemistry 67, 2132, 1963; COD 1527184). The relaxed volume is 3.0% smaller. In the measured cell, the relaxed fractional coordinates put every atom within 0.10 Å of its measured place."], "notes_on_the_results": {"notes": ["Relaxed BaI₂: space group Pnma, 12 atoms in the primitive cell, 40.92 Å³ per atom, 5.29 g/cm³", "Neighbours: Ba has 9 I (7 at 3.43 to 3.58 and 2 at 4.04 Å). I1 has 5 Ba (1 at 3.57, 2 at 3.58 and 2 at 4.04 Å). I2 has 4 Ba (1 at 3.43, 2 at 3.45 and 1 at 3.52 Å).", "Formation energy: −2.037 eV per atom, from bcc Ba (space group Im-3m) and solid I₂ (space group Cmce).", "Magnetism: no moments.", "r²SCAN had relaxed the crystal to 43.21 Å³ per atom.", "Band gap (HSEsol): 4.14 eV, indirect, from a point near k = (0.33, 0.2, 0) to Γ. The least direct gap is 4.15 eV, at Γ. Spin–orbit coupling, which is left out, may narrow this gap. In our tests on 207 iodides, pooled over methods from PBE and r²SCAN to hybrids and G₀W₀, it took 0.2 eV off the gap in the median, and up to 0.5. On this structure r²SCAN's gap is 3.77 eV, and its least direct gap is 3.78 eV. Here k is in the reciprocal axes of the conventional cell."]}, "run_times": {"this_calculation": ["r²SCAN single point, 3 runs (12 atoms): from 5 s (8 k-points) to 16 s (24 k-points, spin-polarised) on 4 vCPUs (AMD EPYC), summing to 34 s.", "r²SCAN relaxation (12 atoms, 24 k-points, 6 steps): 28 s on 4 vCPUs (AMD EPYC).", "r²SCAN relaxation (12 atoms, 90 k-points, 2 steps): 6 s on 16 vCPUs (AMD EPYC).", "HSEsol relaxation (12 atoms, 8 k-points, 5 steps): 3.9 min on 16 vCPUs (AMD EPYC).", "r²SCAN single point with band energies (12 atoms, 24 k-points, bands at 59 k-points): 9 s on 16 vCPUs (AMD EPYC).", "r²SCAN single point with band energies (12 atoms, 24 k-points, bands at 23 k-points): 13 s on 4 vCPUs (AMD EPYC).", "HSEsol single point with band energies (12 atoms, 18 k-points, bands at 2 k-points): 2.4 min on 16 vCPUs (Intel Xeon).", "Together these used 1.8 vCPU-hours."]}}